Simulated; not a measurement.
{"material": "amorphous SiO₂/largely crystalline HfO₂ with an oxide layer of 75% Lu and 25% Sn", "family": "dipole layers between amorphous silica and largely crystalline hafnia", "design": {"dopant": "Sn", "codopant": "Lu", "share": 75}, "added_cations_1e14_per_cm2": {"Lu": 5.44, "Sn": 1.81}, "method": "Learned potentials made this structure. NEP89 quenched the two films, and PET-MAD relaxed them, and then, with every mass set to 25 u, melted the middle of the stack at 5000 K, held it at 3200 K for 4.5 ps, cooled it to 1400 K in 9 ps and then to 100 K, and relaxed it. r²SCAN at 500 eV (PAW, Γ point, dipole correction) then relaxed it for up to 12 steps, towards 0.12 eV/Å. Atoms tagged 0 stayed where the potentials put them, and those tagged 2 moved as one body. The undoped stacks' and crystalline oxides' values were calculated beforehand in the DFT code, with the same PAW files. A threshold shift is the vacuum step of a blank, which is the same stack with a layer of HfO₂, less this stack's.", "check_against_measurements": "This method missed its check: for six elements, differences between mean shifts were 0.32 V off, where 0.25 was allowed and predicting no change gives 0.44. That supports a large change's direction, and not its size. The other quantities are unchecked. No measured shift was compared for Lu. No measured shift was compared for Sn.", "limits": "There is no silicon channel, gate metal or fixed charge, and the layer was put at the interface by hand. The potentials have no explicit long-range electrostatics. PET-MAD's energies favour large dipoles more than r²SCAN's do, so it probably exaggerates differences between layers. The slab's free faces can set its gap. The melt's height is fixed by an assumed volume for each oxide, which the added thickness mostly repeats.", "note": "This is one small glass. Its step scatters from glass to glass by 0.6 to 1.2 V, depending on the layer, so only the mean of many is a prediction. A state's shares are as the DFT code divides it among the atoms, and another division would give other shares.", "zero_of_the_shifts": "The blank only adds HfO₂ to HfO₂, which should shift nothing, yet its vacuum step lies 0.26 ± 0.05 V from that of the stack with no layer, for an unknown cause. So the zero of these shifts is unsure by about that much, and those from the blank were mostly more negative than the measured ones.", "threshold_shift_of_all_cells_V": {"mean": -0.332, "standard_error": 0.072, "cells": 120, "mean_from_the_stack_with_no_layer": -0.061}, "left_out_of_the_mean_because": "the gap was under 0.2 eV", "r2SCAN": {"vacuum_step_hafnia_less_silica_eV": -0.133, "slab_gap_eV": 0.014, "highest_filled_state_shares": {"O": 0.92, "Si": 0.0, "Hf": 0.03, "Sn": 0.04, "Lu": 0.01}, "lowest_empty_state_shares": {"O": 0.72, "Si": 0.01, "Hf": 0.02, "Sn": 0.24, "Lu": 0.01}, "threshold_shift_V": -1.097, "largest_force_left_eV_per_angstrom": 0.079, "dopants": {"Lu": {"effective_coordination_number": 5.07, "oxygen_bond_angstrom": 2.204, "share_of_its_oxygens_on_Si": 0.22, "share_of_its_oxygens_on_Hf": 0.81}, "Sn": {"effective_coordination_number": 3.91, "oxygen_bond_angstrom": 2.029, "share_of_its_oxygens_on_Si": 0.43, "share_of_its_oxygens_on_Hf": 0.29}}, "Si_O_Si_bridges": 44, "oxygens_on_one_Si": 8, "O_O_bonds": 0}, "structure_from_the_learned_potentials": {"cell_angstrom": [10.5, 10.5, 29.0], "elements": "O Si O O Si Si O O O O O Si O Si O Si O O Si O O O O Si Si O Si O Si O Si O O O Si Si O O Si O O O Si O Si O Si Si Si O O O Si Si O O O Si O O O O O O O Si O O O O O O O O O Hf Hf O O O O O O O O Hf O O O O O O O Hf O O O O O O Hf Hf O O O O Hf O Hf Hf O O O Hf Hf O O O O Hf O O O Hf O Hf O O O Hf Hf Hf O Hf O Hf O Hf Hf Hf Hf O O Hf O O O O Sn O Lu O O Lu O O Lu Lu O Lu Sn O O Lu O", "tags": "100000110010011000101101101111001010101110010001001100001110001000001010212211122222122112221212211112211111122111121221112122222222221111221111111111111111111111111", "positions_angstrom": [[8.38, 9.374, 9.631], [5.124, 1.172, 6.246], [5.323, 3.706, 8.584], [8.865, 1.651, 5.949], [7.66, 2.62, 6.468], [10.136, 1.412, 6.919], [7.972, 1.422, 11.998], [3.462, 0.314, 10.726], [8.237, 4.099, 6.215], [4.528, 6.225, 8.59], [10.014, 9.314, 11.734], [8.641, 9.618, 8.076], [7.549, 8.554, 5.224], [2.846, 1.005, 12.131], [1.246, 0.661, 12.087], [0.167, 6.698, 8.61], [8.772, 8.165, 7.374], [3.753, 8.69, 9.051], [2.847, 9.97, 9.454], [9.89, 0.076, 7.797], [9.036, 3.323, 10.509], [7.077, 4.058, 12.141], [0.75, 8.021, 7.814], [9.764, 7.694, 11.504], [0.438, 10.388, 10.938], [2.434, 0.303, 8.11], [7.275, 8.644, 10.581], [8.114, 7.619, 11.524], [2.311, 3.866, 11.147], [3.34, 4.422, 10.018], [5.025, 7.752, 8.634], [9.002, 6.321, 5.406], [6.129, 1.708, 10.243], [10.246, 2.674, 7.948], [6.424, 4.639, 13.549], [6.013, 2.256, 8.781], [10.181, 1.045, 10.11], [3.163, 4.462, 7.187], [10.247, 2.611, 9.656], [3.001, 2.615, 11.954], [6.53, 9.801, 11.388], [3.552, 1.296, 5.866], [1.809, 5.321, 6.884], [3.243, 0.484, 13.622], [9.44, 5.14, 6.434], [1.423, 5.681, 8.437], [2.34, 0.419, 6.5], [8.394, 3.078, 12.013], [8.935, 7.883, 5.765], [7.305, 10.165, 7.351], [1.414, 9.477, 10.038], [5.471, 1.279, 12.706], [4.047, 4.688, 8.579], [1.264, 8.144, 6.265], [5.156, 1.198, 7.884], [0.493, 4.634, 6.164], [6.208, 7.832, 9.716], [6.472, 0.899, 11.58], [7.69, 5.16, 14.452], [9.471, 5.82, 7.911], [0.996, 1.225, 6.094], [10.416, 8.448, 5.361], [9.246, 3.046, 13.355], [2.024, 6.709, 6.018], [6.22, 2.295, 5.756], [6.49, 9.203, 6.303], [7.465, 2.416, 8.072], [5.609, 8.139, 7.159], [10.309, 7.098, 10.113], [2.268, 9.375, 5.977], [1.094, 3.271, 10.228], [5.518, 10.246, 5.568], [4.394, 4.951, 23.726], [8.499, 7.473, 18.926], [6.878, 10.2, 21.958], [8.353, 3.201, 23.345], [6.085, 3.959, 18.557], [5.848, 5.606, 17.348], [4.151, 3.833, 18.105], [1.628, 3.197, 21.959], [4.396, 8.449, 23.722], [6.876, 3.202, 21.962], [9.601, 3.209, 21.758], [4.396, 1.45, 23.723], [4.924, 8.525, 14.807], [5.764, 4.951, 22.253], [4.354, 10.202, 21.766], [6.203, 5.242, 20.008], [0.374, 0.324, 14.824], [1.629, 6.697, 21.962], [1.954, 1.445, 23.773], [9.648, 1.452, 23.711], [9.398, 4.296, 17.577], [0.515, 4.948, 22.244], [7.912, 9.265, 14.255], [7.208, 8.452, 23.774], [1.953, 4.945, 23.774], [0.368, 1.434, 20.13], [0.162, 4.788, 20.011], [3.064, 0.864, 19.432], [0.467, 1.424, 16.564], [0.518, 8.446, 22.242], [4.35, 6.703, 21.767], [5.72, 8.544, 20.183], [0.485, 8.428, 20.174], [3.778, 2.656, 15.841], [9.676, 2.967, 19.424], [0.287, 3.155, 15.628], [4.596, 9.825, 19.178], [0.519, 1.447, 22.241], [7.209, 1.45, 23.772], [9.468, 1.62, 17.917], [8.568, 1.705, 15.588], [4.809, 1.556, 14.578], [8.835, 3.774, 15.621], [1.954, 8.448, 23.773], [6.996, 3.294, 16.758], [6.878, 6.7, 21.963], [1.631, 10.198, 21.956], [7.452, 1.39, 17.433], [2.52, 5.327, 15.483], [10.411, 8.263, 15.477], [9.647, 4.953, 23.718], [3.354, 2.019, 17.81], [9.649, 8.449, 23.714], [8.354, 6.699, 23.346], [4.349, 3.206, 21.768], [9.601, 6.701, 21.757], [7.207, 4.95, 23.776], [3.099, 3.196, 23.352], [8.355, 10.199, 23.343], [5.766, 1.45, 22.251], [9.604, 10.201, 21.757], [3.101, 10.196, 23.349], [5.444, 8.795, 17.627], [6.498, 9.08, 15.875], [5.447, 1.208, 18.347], [10.135, 6.695, 19.65], [3.1, 6.696, 23.352], [5.767, 8.451, 22.251], [1.4, 10.125, 19.468], [10.25, 5.552, 15.092], [2.909, 8.894, 19.03], [9.484, 8.448, 17.251], [2.409, 0.539, 16.608], [10.257, 6.88, 12.775], [0.352, 9.905, 17.758], [2.353, 7.69, 13.865], [4.391, 7.701, 13.047], [7.652, 2.648, 19.263], [4.534, 4.693, 15.879], [5.263, 5.769, 13.656], [7.822, 7.526, 16.31], [8.788, 7.18, 14.464], [8.01, 9.934, 17.233], [1.484, 2.816, 17.879], [0.918, 4.823, 16.971], [6.41, 7.11, 18.779], [0.368, 6.843, 17.82], [9.005, 0.566, 13.926], [1.361, 5.944, 13.915], [5.677, 3.419, 14.327], [1.886, 4.975, 12.231], [1.832, 9.399, 15.215], [6.063, 0.61, 15.734]]}, "structure_after_r2SCAN": {"cell_angstrom": [10.5, 10.5, 29.0], "elements": "O Si O O Si Si O O O O O Si O Si O Si O O Si O O O O Si Si O Si O Si O Si O O O Si Si O O Si O O O Si O Si O Si Si Si O O O Si Si O O O Si O O O O O O O Si O O O O O O O O O Hf Hf O O O O O O O O Hf O O O O O O O Hf O O O O O O Hf Hf O O O O Hf O Hf Hf O O O Hf Hf O O O O Hf O O O Hf O Hf O O O Hf Hf Hf O Hf O Hf O Hf Hf Hf Hf O O Hf O O O O Sn O Lu O O Lu O O Lu Lu O Lu Sn O O Lu O", "tags": "100000110010011000101101101111001010101110010001001100001110001000001010212211122222122112221212211112211111122111121221112122222222221111221111111111111111111111111", "positions_angstrom": [[8.368, 9.385, 9.632], [5.124, 1.172, 6.246], [5.323, 3.706, 8.584], [8.865, 1.651, 5.949], [7.66, 2.62, 6.468], [10.136, 1.412, 6.919], [7.987, 1.464, 11.984], [3.478, 0.306, 10.712], [8.237, 4.099, 6.215], [4.528, 6.225, 8.59], [10.013, 9.356, 11.71], [8.641, 9.618, 8.076], [7.549, 8.554, 5.224], [2.87, 1.001, 12.115], [1.262, 0.687, 12.044], [0.167, 6.698, 8.61], [8.772, 8.165, 7.374], [3.753, 8.69, 9.051], [2.852, 9.968, 9.446], [9.89, 0.076, 7.797], [9.042, 3.348, 10.435], [7.091, 4.081, 12.028], [0.75, 8.021, 7.814], [9.78, 7.737, 11.472], [0.456, 10.409, 10.903], [2.434, 0.303, 8.11], [7.277, 8.657, 10.59], [8.131, 7.628, 11.529], [2.328, 3.849, 11.133], [3.35, 4.411, 10.009], [5.025, 7.752, 8.634], [9.002, 6.321, 5.406], [6.157, 1.665, 10.216], [10.246, 2.674, 7.948], [6.48, 4.656, 13.442], [6.013, 2.256, 8.781], [10.169, 1.053, 10.096], [3.163, 4.462, 7.187], [10.263, 2.618, 9.635], [3.019, 2.612, 11.954], [6.547, 9.802, 11.435], [3.552, 1.296, 5.866], [1.809, 5.321, 6.884], [3.292, 0.443, 13.588], [9.44, 5.14, 6.434], [1.423, 5.681, 8.437], [2.34, 0.419, 6.5], [8.416, 3.114, 11.932], [8.935, 7.883, 5.765], [7.305, 10.165, 7.351], [1.418, 9.472, 10.023], [5.447, 1.332, 12.643], [4.047, 4.688, 8.579], [1.264, 8.144, 6.265], [5.156, 1.198, 7.884], [0.493, 4.634, 6.164], [6.192, 7.849, 9.74], [6.495, 0.912, 11.578], [7.744, 5.2, 14.312], [9.471, 5.82, 7.911], [0.996, 1.225, 6.094], [10.416, 8.448, 5.361], [9.314, 3.136, 13.242], [2.024, 6.709, 6.018], [6.22, 2.295, 5.756], [6.49, 9.203, 6.303], [7.465, 2.416, 8.072], [5.609, 8.139, 7.159], [10.29, 7.133, 10.084], [2.268, 9.375, 5.977], [1.114, 3.249, 10.219], [5.518, 10.246, 5.568], [4.757, 4.965, 23.476], [8.778, 7.518, 18.753], [7.241, 10.214, 21.708], [8.716, 3.214, 23.095], [6.326, 3.975, 18.37], [6.06, 5.6, 17.139], [4.356, 3.889, 17.986], [1.991, 3.211, 21.71], [4.759, 8.463, 23.473], [7.238, 3.215, 21.713], [9.964, 3.223, 21.508], [4.759, 1.464, 23.473], [5.036, 8.599, 14.715], [6.126, 4.965, 22.003], [4.716, 10.216, 21.516], [6.52, 5.288, 19.774], [0.571, 0.336, 14.702], [1.991, 6.711, 21.712], [2.317, 1.459, 23.523], [10.011, 1.466, 23.462], [9.603, 4.276, 17.412], [0.878, 4.962, 21.995], [8.056, 9.29, 14.121], [7.571, 8.465, 23.524], [2.316, 4.959, 23.525], [0.67, 1.41, 19.907], [0.501, 4.816, 19.739], [3.301, 0.884, 19.313], [0.65, 1.5, 16.383], [0.881, 8.46, 21.992], [4.713, 6.716, 21.517], [6.035, 8.553, 19.944], [0.799, 8.445, 19.927], [3.854, 2.736, 15.754], [9.982, 2.984, 19.221], [0.521, 3.218, 15.446], [4.855, 9.893, 19.056], [0.881, 1.46, 21.992], [7.572, 1.463, 23.523], [9.716, 1.569, 17.788], [8.854, 1.714, 15.467], [4.848, 1.578, 14.526], [9.018, 3.802, 15.42], [2.317, 8.462, 23.523], [7.228, 3.304, 16.568], [7.24, 6.714, 21.713], [1.994, 10.212, 21.707], [7.702, 1.441, 17.3], [2.628, 5.445, 15.358], [10.541, 8.233, 15.261], [10.01, 4.966, 23.469], [3.523, 2.093, 17.74], [10.011, 8.463, 23.464], [8.717, 6.712, 23.096], [4.711, 3.22, 21.518], [9.964, 6.715, 21.508], [7.569, 4.964, 23.526], [3.462, 3.21, 23.102], [8.718, 10.213, 23.093], [6.128, 1.464, 22.001], [9.967, 10.215, 21.508], [3.464, 10.21, 23.099], [5.656, 8.874, 17.444], [6.702, 9.197, 15.738], [5.676, 1.274, 18.222], [10.419, 6.718, 19.438], [3.463, 6.71, 23.102], [6.129, 8.465, 22.001], [1.657, 10.125, 19.178], [10.305, 5.564, 14.981], [3.198, 8.929, 18.78], [9.676, 8.464, 17.07], [2.631, 0.606, 16.515], [10.346, 6.908, 12.694], [0.63, 9.857, 17.433], [2.478, 7.703, 13.704], [4.448, 7.663, 13.097], [7.921, 2.696, 19.062], [4.613, 4.729, 15.805], [5.308, 5.809, 13.497], [7.93, 7.561, 16.211], [8.84, 7.178, 14.342], [8.214, 9.969, 17.047], [1.629, 2.851, 17.789], [1.098, 4.845, 16.882], [6.696, 7.15, 18.479], [0.593, 6.887, 17.589], [9.214, 0.552, 13.785], [1.402, 5.98, 13.831], [5.724, 3.467, 14.236], [1.929, 4.993, 12.187], [1.943, 9.411, 15.234], [6.232, 0.698, 15.577]]}, "run_times": ["melt and quench of 2 cells with the learned potential PET-MAD, 64 runs (165 atoms): 3,863 to 7,156 s each on 4 vCPUs (AMD EPYC).", "r²SCAN relaxation, 128 runs (165 atoms): 141 to 1,082 s each on 16 vCPUs (AMD EPYC, Intel Xeon).", "HSE06 single point, 4 runs (165 atoms): 471 to 678 s each on 16 vCPUs (AMD EPYC)."]}